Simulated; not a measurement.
{"formula": "Tl4AlF7", "space_group": "C2/m", "property": "refractive index and optical absorption", "method": {"name": "r²SCAN+rVV10 by independent particles, moved to HSE06's gap, without excitons, local fields, phonons or spin–orbit coupling", "program": "dft", "known_error": "In our tests on 54 crystals with direct gaps over 1.2 eV, it missed the refractive index measured below the gap by 3% on average, while Abbe numbers were about a quarter too high, and absorption near the edge was often only half the measured."}, "notes": ["If p, d or f levels of Tl form a band edge, spin–orbit coupling mixes them, which can shrink the spread between polarisations.", "The onsets share the error of HSE06's gap. In our tests on ten halides of Tl or Pb, HSE06 without spin–orbit coupling missed the measured gap by 0.3 eV on average, either way.", "In our tests on five halides of Tl or Pb, HSE06's gap with the coupling was 0.4 to 1.0 eV narrower than the measured one.", "Coordinates of k are in the reciprocal axes of the conventional cell.", "The remaining notes are on the crystal's structure and ground state.", "Without spin–orbit coupling, the gap in r²SCAN+rVV10 of a halide of Tl or Pb is typically about 10% too narrow.", "With spin–orbit coupling a gap in r²SCAN+rVV10 is usually too narrow, so it needn't be nearer the real one than the gap without."], "caution": "Some of these results are doubtful; see the notes after them.", "structure": {"cell": {"a": 12.967, "b": 3.733, "c": 11.175, "beta": 126.47}, "sites": [["Tl", "4i", 0.2182, 0, 0.6332], ["Tl", "4i", 0.4158, 0, 0.1968], ["Al", "2a", 0, 0, 0], ["F", "2b", 0, 0.5, 0], ["F", "4i", 0.0813, 0, 0.1974], ["F", "4i", 0.148, 0, 1.022], ["F", "4i", 0.3565, 0, 0.5541]], "relaxed_in": "r²SCAN+rVV10", "starting_structure": "a calculated one from the Alexandria database"}, "values": {"refractive_index_at_long_wavelengths": 1.89, "electronic_permittivity": 3.57, "refractive_index_at_589_nm": 1.95, "refractive_index_at_589_nm_by_polarisation": {"at 62° from a": 1.84, "along b": 1.99, "at 25° from c": 2.01}, "birefringence_at_long_wavelengths": 0.135, "birefringence_at_589_nm": 0.165, "abbe_number": 20, "onset_of_direct_absorption_at_1_per_μm_eV": 4.49, "onset_above_band_gap_eV": 0.31, "onset_of_direct_absorption_at_10_per_μm_eV": 4.61, "direct_absorption_at_589_nm_per_μm": 0, "efficiency_of_an_ideal_solar_cell_0.5_μm_thick_by_direct_absorption_percent": 0.0}, "ground_state": {"method": "r²SCAN+rVV10", "program": "dft", "energy_above_hull_meV_per_atom": 35, "magnetic_order": "none"}, "notes_on_the_results": {"notes": ["Every transition is moved up by 0.67 eV, which makes the least direct gap 4.47 eV, as in HSE06. The band gap in HSE06 is 4.19 eV, and without phonons nothing is absorbed between the two.", "The transition across r²SCAN+rVV10's least direct gap, at a point near k = (0.6, 0, −0.47), is allowed: its Kane energy 2|p|²/m is 1.32 eV, as a mean over polarisations.", "Some polarisation reaches 1 per μm at 4.47 eV, and at 4.64 eV all of them do, a spread of 0.17 eV. The first polarisation lies at 4° from c and the last at 51° from a, 79° apart.", "Up to 11 eV, the mean ε₂, smoothed by 0.1 eV, has peaks of 6.7 at 5.6 eV, 3.4 at 7.5 eV and 3.2 at 8.8 eV.", "Spin–orbit coupling, which is left out, narrows the least direct gap by 0.18 eV, and may move the onsets by as much.", "The remaining notes are on the crystal's structure and ground state.", "The crystal's relaxation moved far from the starting structure.", "The crystal's strongest bonds, judged by their lengths, formed layers before its relaxation, and now form a three-dimensional network."]}, "run_times": {"this_property": ["HSE06 single point with band energies (12 atoms, 30 k-points, bands at 10 k-points): 43 s on 16 vCPUs (Intel Xeon).", "r²SCAN+rVV10 single point with independent-particle optics (12 atoms, 108 k-points, 96 bands, k·p interpolation between the k-points): 99 s on 4 vCPUs (Intel Xeon).", "r²SCAN+rVV10 single point with independent-particle optics (12 atoms, 108 k-points, 1 k-point for the optics, 24 empty bands): 49 s on 4 vCPUs (Intel Xeon).", "Together these used 21 vCPU-minutes."]}}